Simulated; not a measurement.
{"formula": "W5Si3", "space_group": "I4/mcm", "property": "dilute substitutional solute", "of": {"solute": "Ag"}, "method": {"name": "r²SCAN supercell, relaxed in a fixed cell and corrected for its strain", "program": "dft", "known_error": "In pure non-magnetic metals, plain r²SCAN missed 22 measured heats of solution by 0.13 eV on average and up to 0.5, 32 changes of volume by 0.6 Å³ and up to 3.8, with transition metals' the worst, and 18 bindings with a vacancy by 0.07 eV and up to 0.2, and all three heats at saturation were 0.3 to 0.7 eV too high; no compound was checked."}, "notes": ["One atom of Ag took the place of one of W or Si in a supercell of 48 atoms that repeats every 9.6 Å, and the atoms were relaxed in the fixed cell. Each of four unlike sites was calculated.", "No site between the atoms was calculated. Each relaxation kept its starting symmetry, so a lower form with less would have been missed. Zero-point motion and the entropy of vibrations are left out.", "An element's sites are numbered in the order in which the structure lists them.", "The values leave out spin–orbit coupling."], "values": {"replaces": "W", "site": ["W", "16k", 0.0755, 0.2236, 0], "heat_of_solution_from_its_element_eV": 1.99, "chemical_potential_of_the_replaced_atom_for_that_heat_from_its_element_eV": 0.0, "heat_of_solution_at_saturation_eV": 1.99, "change_of_volume_Å3_per_solute_atom": 2.8}, "structure": {"cell": {"a": 9.618, "c": 4.941}, "sites": [["W", "4b", 0, 0.5, 0.25], ["W", "16k", 0.0755, 0.2236, 0], ["Si", "4a", 0, 0, 0.25], ["Si", "8h", 0.1678, 0.6678, 0]], "relaxed_in": "r²SCAN", "starting_structure": "a calculated one from the Materials Project"}, "ground_state": {"method": "r²SCAN", "program": "dft", "energy_above_hull_meV_per_atom": 20, "magnetic_order": "none"}, "notes_on_the_results": {"notes": ["Its heat of solution on W2 is 1.99 eV, counted from fcc Ag (space group Fm-3m). That is for the growth of the host that favours the solute most, with a chemical potential, counted from the element at 0 K, of 0.00 eV for W, in equilibrium with solid W₃Si₄ from Alexandria. It would be 2.15 eV on Si2, 2.16 eV on Si1 and 2.71 eV on W1, in the growth that favours each. None of the compounds of Ag that were calculated would form first in that growth, so the heat at saturation is the same. The higher that is, the less dissolves. The host lies 20 meV per atom above its competing phases, which set the chemical potentials. Its own atoms' are on average that much higher, and one element's may be several times that, which would shift the heats.", "Relaxing moves the nearest atoms: 6 Si by 0.02 Å outwards on average; 5 W by 0.04 Å outwards on average. By the cell's stress and the host's bulk modulus, each atom of Ag would swell the crystal by 2.8 Å³, or 19% of a mean atom's volume. The Ag has next to no moment."]}, "run_times": {"this_property": ["Choice of a supercell: 3 s on 16 vCPUs (AMD EPYC).", "r²SCAN single point, 11 runs: from 27 s (48 atoms, 3×3×3 k-mesh, spin-polarised) to 2.3 min (48 atoms, 200 k-points) on 16 vCPUs (AMD EPYC), summing to 11 min.", "r²SCAN relaxation in a fixed cell, 8 runs (48 atoms, 3×3×3 k-mesh): from 21 s (4 steps) to 44 s (6 steps) on 16 vCPUs (AMD EPYC), summing to 4.1 min.", "Together these used 4.0 vCPU-hours.", "Its runs, timed or not, include those on the perfect crystal, but not any shared ones behind its elements' energies and its competing phases."]}}